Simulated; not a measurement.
{"formula": "Y2Mn3RuGe4", "space_group": "P-4m2", "property": "Mössbauer parameters", "of": {"nucleus": "99Ru"}, "method": {"name": "r²SCAN", "program": "dft", "known_error": "In our tests its isomer shifts missed 11 measured ones by 0.06 mm/s on average, of a range of 1.9."}, "notes": ["The parameters are for atoms at rest. Velocities are for the γ ray of 89.4 keV. The coupling is eQVzz, for the excited level's tabulated quadrupole moment Q of +231 mb (Stone, IAEA, INDC(NDS)-0833, 2021).", "The hyperfine field rests on the calculated magnetic order, leaves out its orbital and dipolar parts, which can be as large, and isn't given as a value. In our tests on two oxides, with parallel spins, it was 0.9 and 2.9 times the measured one.", "The isomer shift is against Ru metal, from the density at the nucleus by a straight line that is fitted to the measured shifts of 11 sites. Four of those are complex ions, which we calculated in salts of our own choice. We haven't compared this nucleus's calculated couplings with measured ones.", "The gradients are those of the magnetic state, whose order, uneven filling of the orbitals or slight distortion can give a site a gradient or an asymmetry that the structure's symmetry forbids.", "The remaining notes are on the crystal's structure and ground state.", "r²SCAN can give a metal moments that are too large, or that the real one lacks, and can choose the wrong order."], "values": {"sites": {"Ru": {"isomer_shift_mm_per_s": -0.43, "quadrupole_coupling_mm_per_s": 0.0, "Vzz_1e21_V_per_m2": 0.057, "asymmetry": 0, "Vzz_axis": "along c", "contact_hyperfine_field_T": null}}}, "structure": {"cell": {"a": 4.058, "c": 10.762}, "sites": [["Y", "2g", 0, 0.5, 0.2571], ["Mn", "1a", 0, 0, 0], ["Mn", "1b", 0.5, 0.5, 0], ["Mn", "1c", 0.5, 0.5, 0.5], ["Ru", "1d", 0, 0, 0.5], ["Ge", "2g", 0, 0.5, 0.63], ["Ge", "2g", 0, 0.5, 0.863]], "relaxed_in": "r²SCAN", "starting_structure": "a calculated one, made by putting other elements into a structure from the Materials Project or the Crystallography Open Database and relaxing it with the learned potential PET-OMat"}, "ground_state": {"method": "r²SCAN", "program": "dft", "energy_above_hull_meV_per_atom": 0, "magnetic_order": "ferrimagnetic"}, "notes_on_the_results": {"notes": ["At Ru the calculation gives a contact hyperfine field of −21.2 T, counted as positive along the crystal's net spin moment.", "By Löwdin's projections, Ru's d orbitals hold 7.51 electrons, and dxy + dx²−y² − (dxz + dyz)/2 − dz² is −0.02, with z along the axis of Vzz. These counts move charge from anions to cations, so they compare only between sites with like neighbours, and to about 0.03 electron. A positive imbalance makes Vzz more positive, but uneven p orbitals, which aren't counted, often outweigh it."]}, "run_times": {"this_property": ["r²SCAN single point with electric field gradients, 2 runs (10 atoms, spin-polarised): 59 s (968 k-points) and 2.3 min (2,250 k-points) on 16 vCPUs (AMD EPYC).", "r²SCAN single point (10 atoms, 486 k-points, spin-polarised): 2.7 min on 4 vCPUs (AMD EPYC).", "Together these used 63 vCPU-minutes."]}}